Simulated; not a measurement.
{"formula": "Hf2Co2Sn", "space_group": "P4/mbm", "property": "Mössbauer parameters", "of": {"nucleus": "119Sn"}, "method": {"name": "r²SCAN", "program": "dft", "known_error": "In our tests its isomer shifts missed 27 measured ones by 0.12 mm/s on average, and its splittings were typically a quarter off, and too large for tin(II)."}, "notes": ["The parameters are for atoms at rest. Velocities are for the γ ray of 23.87 keV. The splitting has the sign of eQVzz, for the excited level's tabulated quadrupole moment Q of −132 mb (Stone, IAEA, INDC(NDS)-0833, 2021).", "The hyperfine field rests on the calculated magnetic order, leaves out its orbital and dipolar parts, and isn't given as a value. At Sb in Pd₂MnSb it was 15% too large (Phys. Rev. C 13, OSTI 7362589).", "The isomer shift is against CaSnO₃ or SnO₂, from the density at the nucleus by a straight line that is fitted to the measured shifts of 27 sites. How well it ranks similar crystals hasn't been tested.", "Spin–orbit coupling is left out, which can move the gradients at and beside Hf and Sn. In our tests it moved some heavy elements' by next to nothing, and Bi's in Bi₂Se₃ by over half.", "The gradients are those of the magnetic state, whose order, uneven filling of the orbitals or slight distortion can give a site a gradient or an asymmetry that the structure's symmetry forbids.", "The remaining notes are on the crystal's structure and ground state.", "r²SCAN puts the magnetic metals Cr, Fe and Co too low in energy beside many of their compounds, so one that has been made can seem unstable, most of all where that element is among its competing phases.", "r²SCAN can give a metal moments that are too large, or that the real one lacks, and can choose the wrong order."], "structure": {"cell": {"a": 7.106, "c": 3.351}, "sites": [["Hf", "4g", 0.1711, 0.6711, 0], ["Co", "4h", 0.38, 0.88, 0.5], ["Sn", "2b", 0, 0, 0.5]], "relaxed_in": "r²SCAN", "starting_structure": "a calculated one from the Alexandria database"}, "values": {"sites": {"Sn": {"isomer_shift_mm_per_s": 1.46, "quadrupole_splitting_mm_per_s": -0.89, "Vzz_1e21_V_per_m2": 10.8, "asymmetry": 0, "Vzz_axis": "along c", "contact_hyperfine_field_T": null}}}, "ground_state": {"method": "r²SCAN", "program": "dft", "energy_above_hull_meV_per_atom": 33, "magnetic_order": "antiferromagnetic"}, "notes_on_the_results": {"notes": ["At Sn the calculation gives a contact hyperfine field of zero.", "By Löwdin's projections, Sn's valence shell holds 1.29 s and 3.11 p electrons, of which the p orbital along the axis of Vzz holds 0.93 electrons, and the two across it 1.09 each on average. These counts move charge from anions to cations, so they compare only between sites with like neighbours, and to about 0.03 electron. In our tests an imbalance of under 0.2 electron followed the gradient poorly. In a few test crystals an s electron was worth about +3.6 mm/s of shift, and a p electron −0.4."]}, "run_times": {"this_property": ["r²SCAN single point with electric field gradients, 2 runs (10 atoms, spin-polarised): 82 s (2,176 k-points) and 2.0 min (1,100 k-points) on 16 vCPUs.", "r²SCAN single point (10 atoms, 500 k-points, spin-polarised): 29 s on 16 vCPUs (AMD EPYC).", "Together these used 62 vCPU-minutes."]}}